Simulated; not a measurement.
{"formula": "DyWO4Br", "space_group": "P-1", "property": "effective masses", "method": {"name": "r²SCAN without spin–orbit coupling or phonons, as the bare bands' conductivity masses, averaged over each edge's carriers at 300 K", "program": "Our DFT code and BoltzTraP2 26.3.1", "known_error": "We have no test with 4f electrons in the core, and in our tests against HSE06 with spin–orbit coupling, r²SCAN's mean masses were 8% off for the electrons of 12 semiconductors and 13% off for the holes of nine, which were mostly too light."}, "notes": ["A carrier's mass is the harmonic mean over directions.", "The distance to the next band is the least at one k-point, among the states within 0.1 eV of the edge.", "Spin–orbit coupling on its heavy atoms can change the masses markedly.", "Real 4f levels, which are left out, can lie within the gap, and then take the place of a band edge.", "Values are capped at 50 mₑ. A heavier mass is only rough, and the interpolation's noise can make it far too light.", "Coordinates of k are in the reciprocal axes of the conventional cell.", "The remaining notes are on the crystal's structure and ground state.", "Dy is calculated as trivalent, with its 4f electrons held in the core, so their moment and levels are left out. Its PAW file is pslibrary's, regenerated with an added f projector that was set by agreement with VASP.", "The gap in r²SCAN is usually too narrow, but the 4f levels that are left out, above all Pr's and Tb's, can really lie inside a wide gap, and make the real one narrower still.", "The ground state's values with spin–orbit coupling are our DFT code's without it, plus the changes that VASP finds in r²SCAN, since our DFT code can't add it with our PAW files that hold 4f electrons in the core."], "values": {"electron_mass_mₑ": 1.7, "electron_masses_by_direction_mₑ": {"at 23° from [1−11]": 1.3, "at 19° from the normal to the bc plane": 1.8, "at 9° from [011]": 2.1}, "electron_density_of_states_mass_mₑ": 1.6, "effective_density_of_conduction_states_at_300_K_per_cm3": 5.1e+19, "conduction_bottom_at": "zone-boundary point k = (0.5, 0, −0.5)", "distance_to_the_next_conduction_band_eV": 0.17, "hole_mass_mₑ": 1.2, "hole_masses_by_direction_mₑ": {"along a": 0.39, "at 5° from b": "over 50", "normal to the ab plane": "over 50"}, "hole_density_of_states_mass_mₑ": 5.7, "effective_density_of_valence_states_at_300_K_per_cm3": 3.5e+20, "valence_top_at": "zone-boundary point k = (0, 0.5, −0.5)", "distance_to_the_next_valence_band_eV": 0.54}, "structure": {"cell": {"a": 6.946, "b": 7.236, "c": 10.87, "alpha": 102.79, "beta": 108.23, "gamma": 94.82}, "sites": [["Dy", "2i", 0.1227, 0.3372, 0.2346], ["Dy", "2i", 0.1653, 0.1045, 0.732], ["W", "2i", 0.2251, 0.8165, 0.1328], ["W", "2i", 0.2679, 0.5865, 0.6253], ["O", "2i", 0.0925, 0.0095, 0.1836], ["O", "2i", 0.1453, 0.6311, 0.198], ["O", "2i", 0.157, 0.7806, 0.7025], ["O", "2i", 0.1539, 0.7364, 0.9571], ["O", "2i", 0.1612, 0.5031, 0.4474], ["O", "2i", 0.2285, 0.3964, 0.697], ["O", "2i", 0.4657, 0.3471, 0.3334], ["O", "2i", 0.5062, 0.1124, 0.796], ["Br", "2i", 0.2367, 0.9911, 0.4787], ["Br", "2i", 0.3136, 0.2796, 0.0181]], "relaxed_in": "r²SCAN", "starting_structure": "a calculated one from the Materials Project"}, "ground_state": {"method": "r²SCAN", "program": "our DFT code", "energy_above_hull_meV_per_atom": 0, "magnetic_order_without_4f_moments": "none"}, "notes_on_the_results": {"notes": ["Holes, whose edge lies at the zone-boundary point k = (0, 0.5, −0.5): 0.39 mₑ along a, 660 at 5° from b and 3600 normal to the ab plane, with a harmonic mean of 1.17. Their density-of-states mass, with all bands and valleys, is 5.75 mₑ. At the edge's own wavevector, the next band lies 0.69 eV lower. Among the states within 0.1 eV of the edge, that vertical distance falls to about 0.54 eV."]}, "run_times": {"this_property": ["Our DFT code, r²SCAN single point with band energies, 5 runs (28 atoms, 24 k-points): from 24 s (bands at 61 k-points) to 48 s (bands at 320 k-points) on 16 vCPUs (AMD EPYC), summing to 3.3 min.", "BoltzTraP2, band interpolation and Boltzmann transport (28 atoms, 5 bands, 581 irreducible k-points): 11 s on 4 vCPUs (AMD EPYC).", "Together these used 53 vCPU-minutes."]}}